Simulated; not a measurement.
{"formula": "UCdBi2", "space_group": "P4/mmm", "property": "optical response and colour of a metal", "method": {"name": "r²SCAN+rVV10", "program": "dft", "known_error": "In our tests on 21 metals, its reflectance near 633 nm missed the measured one by 4 percentage points in the median, but by 19 to 28 in copper, TiN and AuAl₂, and in an earlier test by 38 in VN."}, "notes": ["The spectrum is that of independent particles, without local fields or spin–orbit coupling. The free electrons' damping isn't calculated, but taken as 0.1 eV. The transitions between bands are smeared by 0.1 eV, and their lifetimes, which would smooth peaks and dips, are left out.", "A reflectance is a flat surface's at normal incidence, and the colour is that of its mirror reflection in daylight. They and ε are means over polarisations. The film is free-standing and has that mean ε, and the sunlight is AM1.5G. The sphere is far smaller than the wavelength, and a value for a range is a mean over photon energy. The dip is the lowest clear local minimum from 390 to 750 nm, and its place is only rough.", "The lowest plasmon is taken as the first energy at which ε₁ rises through zero with an ε₂ under 2, or under 5 if that zero is sharp. The strongest peak of energy loss can lie far higher. Over 8 eV ε₁ often grazes zero, so the plasmon can be many eV wide, and another zero could have counted. Its energy hasn't been tested against measurement.", "The remaining notes are on the crystal's structure and ground state.", "A partly filled 5f shell has several states in r²SCAN, and a calculation can end in one that is up to 0.1 eV per atom above the lowest, with another gap and another ranking of the magnetic orders. In our tests, r²SCAN's volumes for metals with moments on uranium ran from 4% too small to 7% too large.", "DFT can miss strong correlation in the 5f bands of uranium, so the real states at the Fermi level may be quite different.", "r²SCAN+rVV10 can give a metal moments that are too large, or that the real one lacks, and can choose the wrong order."], "caution": "The crystal's structure or ground state is in some doubt; see the notes after the results.", "structure": {"cell": {"a": 5.104, "c": 4.165}, "sites": [["U", "1a", 0, 0, 0], ["Cd", "1c", 0.5, 0.5, 0], ["Bi", "2e", 0, 0.5, 0.5]], "relaxed_in": "r²SCAN+rVV10", "starting_structure": "a calculated one from the Alexandria database"}, "values": {"unscreened_plasma_energy_of_free_electrons_eV": 4.1, "polarisation_of_plasmon_and_onset": "across c", "lowest_plasmon_eV": 13.99, "interband_onset_eV": null, "reflectance_percent": {"450 nm": 50, "550 nm": 53, "633 nm": 58, "650 nm": 59}, "permittivity_at_633_nm": {"ε1": -5.4, "ε2": 17}, "dip_in_reflectance": {"wavelength_nm": 440, "reflectance_percent": 49}, "interband_ε2": {"0.5 eV": 105, "0.75 eV": 83, "1 eV": 57, "1.25 eV": 30, "1.5 eV": 20, "2 eV": 16, "3 eV": 15, "5 eV": 8.3}, "plasmonic_quality_−ε1/ε2_at_633_nm": 0.32, "colour_CIELAB": {"L*": 78, "a*": 3, "b*": 3, "C*": 4}, "sunlight_absorbed_by_an_opaque_piece_percent": 36, "daylight_through_a_10_nm_film_percent": 28, "width_of_hyperbolic_range_eV": null, "absorption_of_a_small_sphere_in_water_um2_per_um3": {"400 to 700 nm": 17, "700 to 1350 nm": 4.6}, "mean_interband_ε2_from_800_to_2500_nm": 56}, "ground_state": {"method": "r²SCAN+rVV10", "program": "dft", "energy_above_hull_meV_per_atom": 14, "magnetic_order": "antiferromagnetic"}, "notes_on_the_results": {"notes": ["The free electrons' plasma energy is 4.10 eV (4.3 across c and 3.6 along c). The plasmon is given for light polarised across c, where the crystal conducts best. With the transitions between bands, the lowest plasmon lies at 13.99 eV, where that polarisation's ε₁ rises through zero and ε₂, with the free electrons' part, is 0.64.", "For light polarised across c, the ε₂ of the transitions between bands is already over 1 at 0.3 eV, the lowest energy that is looked at, so no onset is given. A clear window, in which it stays under 1 just above the plasmon, is looked for only where the plasmon lies under 5 eV.", "At 633 nm, depending on the polarisation, it reflects 59% across c and 55% along c, a contrast of 5 points by the unrounded values.", "The absorption of a small sphere of it in water has no strong, clear peak between 0.5 and 5 eV, but rises to 65 μm² per μm³ by 5 eV. The sphere's plasmon needs ε₁ near −3.5 and a small ε₂.", "From 2.31 eV to 3.24 eV, ε₁ is negative for one polarisation and positive for another, and that is the widest of several such stretches. But to count as hyperbolic it has to be larger in size than ε₂ in both, and no such range is 0.05 eV wide. Within that stretch it comes nearest at 2.93 eV, where ε is −2.2 + 15i across c and 2.9 + 16i along c.", "These are the figures of the magnetic order that is given, and can change much with that order. The plasma energy and colour can be far off if the moments are false. Correlation, which makes the electrons of a narrow f band heavier, is left out, so the real plasma energies are probably lower. Its magnetic order, with its orbitals, has less symmetry than the structure, and so adds to any difference between polarisations. Domains, or warmth, would average that part out. r²SCAN+rVV10 misplaces the f levels of uranium, so the transitions from or to them are unreliable.", "The order of its spins splits polarisations that the structure makes alike, so its contrast between polarisations and any hyperbolic range may owe something to that order, and aren't given as values.", "The remaining notes are on the crystal's structure and ground state.", "The ground state's moments on uranium are the spins alone, without the orbital moments that spin–orbit coupling brings. The real moments on uranium, and their order, may be quite different, and in many such metals they vanish.", "In its magnetic order, a distortion strains the crystal by up to 0.3%, which is averaged out in the structure that is given."]}, "run_times": {"this_property": ["r²SCAN+rVV10 single point with independent-particle optics (8 atoms, 400 k-points, 84 empty bands, k·p interpolation between the k-points, spin-polarised): 90 min on 16 vCPUs (Intel Xeon)."]}}